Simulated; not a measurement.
{"formula": "SnS2", "space_group": "P6_3mc", "property": "point defect", "of": {"defect": "Nb on Sn's site"}, "method": {"name": "r²SCAN+rVV10 supercell at one k-point, searched from several starting structures in PBEsol, corrected for its size, and set against HSE06's band edges", "program": "VASP 6.6.1, with our DFT code for the band edges and the permittivity, our DFT code for the search for higher spins, and pydefect 0.10.1 for the correction", "known_error": "Twenty donors' levels were 0.15 eV from measured ones on average, but the seven deeper than 0.1 eV were 0.4 off and the worst 1.4; formation energies were 0.5 eV off for Schottky and Frenkel pairs, nearly all in halides, and a like calculation of neutral oxygen vacancies was 0.8 eV off."}, "notes": ["Charges from +1 to −3 were calculated, in a supercell of 54 atoms whose images lie 11.0 Å apart. There, at one mean-value k-point, away from Γ, VASP relaxed 16 defect structures with PBEsol, and then, with r²SCAN+rVV10, the best at each charge that the defect held. A relaxation stops, often at its first step in the second functional, once it is predicted to gain under 4 meV more in the first or 8 meV in the second, and that gain is counted. One that runs out of steps may have up to 50 meV left. The size correction (after Kumagai and Oba) uses a static permittivity of 5.5 to 16.8 by axis.", "Where Nb has a partly filled d or f shell, its levels are less sure, since r²SCAN misplaces such a shell.", "The remaining notes are on the crystal's structure and ground state.", "The gap in r²SCAN+rVV10 is typically 20 to 30% too narrow, by our tests."], "values": {"host_band_gap_eV": 2.15, "stable_charges": [1, 0, -1], "transition_levels": [{"charges": "+1/0", "above_valence_band_eV": 1.22, "below_conduction_band_eV": 0.93}, {"charges": "0/-1", "above_valence_band_eV": 1.89, "below_conduction_band_eV": 0.26}], "formation_energy_with_fermi_level_at_valence_band_top_eV": {"+1": -0.3, "0": 0.92, "-1": 2.81}, "formation_energy_with_fermi_level_in_mid_gap_eV": 0.77, "growth_for_these_energies": {"favours_the_defect": "most", "chemical_potentials_from_elements_at_0_K_eV": {"Nb": -3.15, "Sn": -1.04}, "in_equilibrium_with": ["solid NbS₂ from the Materials Project"]}, "unpaired_electrons": {"+1": 0, "0": 1, "-1": 2}, "capture_of_a_carrier": {"charge_before": 0, "captures": "hole", "zero_phonon_line_eV": 1.22, "relaxation_energy_eV": 0.29, "mean_phonon_energy_meV": 25, "huang_rhys_factor": null, "classical_barrier_to_nonradiative_capture_eV": null, "emission_peak_if_radiative_eV": 0.92, "emission_width_at_300_K_eV": 0.3}}, "structure": {"cell": {"a": 3.661, "c": 11.943}, "sites": [["Sn", "2b", "1/3", "2/3", 0], ["S", "2a", 0, 0, 0.1227], ["S", "2b", "1/3", "2/3", 0.3774]], "relaxed_in": "r²SCAN+rVV10", "starting_structure": "a calculated one from the Materials Project"}, "ground_state": {"method": "r²SCAN+rVV10", "program": "our DFT code", "energy_above_hull_meV_per_atom": 0, "magnetic_order": "none"}, "notes_on_the_results": {"notes": ["Aligned by the mean electrostatic potential, HSE06's valence-band top lies 0.39 eV below r²SCAN+rVV10's, and its conduction-band bottom 0.19 eV above r²SCAN+rVV10's, whose gap is 1.57 eV with the supercell's settings. These values leave out spin–orbit coupling, which hardly changes the ground state's gap. Unless it is said below, a deep level stays put while those edges move, so its depth changes by that edge's shift.", "At a charge of +1, it has 6 S at 2.35 to 2.71 Å, where Sn had 6 S at 2.57 Å, and lies 0.6 Å off the site. At a charge of 0, with one unpaired electron and 64% of the atoms' spin on one Nb, it has 6 S at 2.39 to 2.67 Å, where Sn had 6 S at 2.57 Å, and lies 0.4 Å off the site. At a charge of −1, with two unpaired electrons and 64% of the atoms' spin on one Nb, it has 6 S at 2.50 to 2.56 Å, where Sn had 6 S at 2.57 Å.", "Where a closed shell's last filled and first empty orbitals lay close in energy and were at least partly localised, our DFT code relaxed it in r²SCAN+rVV10 both without spin and as a triplet. For the charge of −1, where they lay 0.35 eV apart, the triplet was then relaxed in VASP too, and there it lies 0.17 eV lower than the closed shell, and so takes its place. No state with opposed spins and no net moment was sought.", "At a charge of 0 the defect can capture a hole from the valence-band top, which frees 1.22 eV. The atoms then move, by 2.8 amu^½ Å in mass-weighted distance, and give 0.29 eV to phonons, so the emission peaks at 0.92 eV. Of that relaxation, 0.14 eV is the correction for the cell's size, mostly for the ions' polarisation beyond it. The motion and its forces are only those within the cell. By the forces that set off that motion, the phonons' mean energy is 25 meV. That makes the band 0.20 eV wide at half its height in the cold, and 0.30 eV at 300 K. The classical barrier to capture and the Huang–Rhys factor are too sensitive to the small forces that were left on the initial structure to be given. Any error in HSE06's gap passes into these energies. Stiff modes rule the phonons' mean energy, so a Huang–Rhys factor made from it would be a lower bound. In our tests in GaN, this method's emission peaks were 0.15 to 0.9 eV too low.", "With the Fermi level less than 0.30 eV above the valence-band top its energy is below zero, so it would form until it had pushed the Fermi level back.", "Each charge's spin was chosen in PBEsol, unless a triplet was run as above, and at a k-point that splits degenerate levels, so a higher one may be the true one. Only the nearest neighbours are listed, so longer bonds may be left out."]}, "run_times": {"this_property": ["Our DFT code, r²SCAN single point, 2 runs (6 atoms): 9 s (98 k-points) and 13 s (400 k-points) on 4 vCPUs (Intel Xeon).", "Our DFT code, r²SCAN single point with band energies, 4 runs (6 atoms): from 7 s (192 k-points, bands at 4 k-points) to 19 s (98 k-points, bands at 64 k-points) on 4 vCPUs, summing to 45 s.", "Our DFT code, HSE06 single point with band energies (6 atoms, 98 k-points, bands at 4 k-points): 38 s on 16 vCPUs (AMD EPYC).", "Our DFT code, r²SCAN DFPT Γ-point phonons, permittivity and Born charges with their ground state (6 atoms, 192 k-points, further k-points of its own for the field's response): 18 s on 16 vCPUs (AMD EPYC).", "pydefect, finite-size charge corrections, 21 runs: 2 to 3 s each on 4 vCPUs (AMD EPYC), summing to 50 s.", "Our DFT code, r²SCAN+rVV10 relaxation of a supercell's atoms, to compare its spins, 2 runs (54 atoms, 1 k-point): 1.9 min (5 steps) and 8.0 min (spin-polarised, 9 steps) on 4 vCPUs (Intel Xeon).", "Its runs, timed or not, include those on the perfect crystal, and any on an element, but not those behind its hull of competing phases."]}}